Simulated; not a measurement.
{"material": "amorphous SiO₂/largely crystalline HfO₂ with an oxide layer of 75% Sc and 25% Sm", "family": "dipole layers between amorphous silica and largely crystalline hafnia", "design": {"dopant": "Sm", "codopant": "Sc", "share": 75}, "added_cations_1e14_per_cm2": {"Sc": 5.44, "Sm": 1.81}, "method": "Learned potentials made this structure. NEP89 quenched the two films, and PET-MAD relaxed them, and then, with every mass set to 25 u, melted the middle of the stack at 5000 K, held it at 3200 K for 4.5 ps, cooled it to 1400 K in 9 ps and then to 100 K, and relaxed it. r²SCAN in our DFT code at 500 eV (PAW, Γ point, dipole correction) then relaxed it for up to 12 steps, towards 0.12 eV/Å. Atoms tagged 0 stayed where the potentials put them, and those tagged 2 moved as one body. The undoped stacks' and crystalline oxides' values were calculated beforehand in our DFT code, with the same PAW files. A threshold shift is the vacuum step of a blank, which is the same stack with a layer of HfO₂, less this stack's. The learned potential is poor for open 4f shells, so it melted Y in place of Sm, and only the DFT relaxation tells the two apart. There Sm is trivalent, with its 4f electrons held in the core, so their levels are left out of the gap.", "check_against_measurements": "This method missed its check: for six elements, differences between mean shifts were 0.32 V off, where 0.25 was allowed and predicting no change gives 0.44. That supports a large change's direction, and not its size. The other quantities are unchecked. Measured with Sc alone, in other stacks: −0.05 V for a whole film of its oxide, with fixed charge taken out (Adachi et al., ECS Transactions 11(4), 157, 2007). No measured shift was compared for Sm.", "limits": "There is no silicon channel, gate metal or fixed charge, and the layer was put at the interface by hand. The potentials have no explicit long-range electrostatics. PET-MAD's energies favour large dipoles more than r²SCAN's do, so it probably exaggerates differences between layers. The slab's free faces can set its gap. The melt's height is fixed by an assumed volume for each oxide, which the added thickness mostly repeats.", "note": "This is one small glass. Its step scatters from glass to glass by 0.6 to 1.2 V, depending on the layer, so only the mean of many is a prediction. A state's shares are as our DFT code divides it among the atoms, and another division would give other shares.", "caution": "Some of these results are doubtful; see the notes after them.", "zero_of_the_shifts": "The blank only adds HfO₂ to HfO₂, which should shift nothing, yet its vacuum step lies 0.26 ± 0.05 V from that of the stack with no layer, for an unknown cause. So the zero of these shifts is unsure by about that much, and those from the blank were mostly more negative than the measured ones. This layer's mean shift is negative from the blank and positive from the stack with no layer, so the calculation doesn't show which way it moves a threshold.", "threshold_shift_of_all_cells_V": {"mean": -0.193, "standard_error": 0.064, "cells": 128, "mean_from_the_stack_with_no_layer": 0.072}, "r2SCAN": {"vacuum_step_hafnia_less_silica_eV": -1.615, "slab_gap_eV": 4.244, "highest_filled_state_shares": {"O": 0.92, "Si": 0.01, "Hf": 0.0, "Sm": 0.03, "Sc": 0.04}, "lowest_empty_state_shares": {"O": 0.39, "Si": 0.01, "Hf": 0.28, "Sm": 0.04, "Sc": 0.28}, "threshold_shift_V": -0.771, "largest_force_left_eV_per_angstrom": 0.605, "dopants": {"Sc": {"effective_coordination_number": 4.28, "oxygen_bond_angstrom": 2.029, "share_of_its_oxygens_on_Si": 0.38, "share_of_its_oxygens_on_Hf": 0.67}, "Sm": {"effective_coordination_number": 4.4, "oxygen_bond_angstrom": 2.254, "share_of_its_oxygens_on_Si": 0.7, "share_of_its_oxygens_on_Hf": 0.4}}, "Si_O_Si_bridges": 41, "oxygens_on_one_Si": 14, "O_O_bonds": 0}, "structure_from_the_learned_potentials": {"cell_angstrom": [10.5, 10.5, 29.0], "elements": "O Si Si Si O O O Si O O O Si Si O Si O Si Si Si O Si O O Si O O O Si Si O O O O O Si O O Si O O Si O O O O Si O O Si O O O O Si O Si O O O Si Si O O Si O O O O O O O O Hf O O Hf O O O O Hf O O Hf Hf O Hf O O O Hf O Hf O O O O O Hf O Hf O O O Hf O O Hf O O Hf Hf O O Hf O O O O Hf Hf O O O O Hf O Hf O O Hf O O O Hf O O O Hf O Hf O O Hf Sm Sc O Sc O O O O Sc Sc O O O Sc O O Sm O O Sc", "tags": "11100011111001000110111001011001110001011000001100101011000001110010000121212211121221122211111221212111221211112122221122111122221211222222112111111111111111111111", "positions_angstrom": [[7.93, 3.688, 15.013], [4.479, 4.479, 11.486], [6.599, 7.112, 9.338], [1.159, 3.825, 6.139], [6.919, 7.622, 6.154], [6.469, 1.469, 6.376], [10.309, 4.105, 10.054], [9.436, 3.394, 11.235], [1.734, 1.775, 16.165], [9.483, 9.843, 13.225], [3.647, 8.741, 11.285], [8.874, 3.632, 6.464], [10.361, 4.846, 8.639], [6.872, 9.424, 13.593], [3.841, 4.795, 5.942], [1.033, 4.197, 7.725], [7.846, 0.888, 7.053], [8.305, 0.972, 10.143], [3.286, 10.036, 10.383], [4.77, 3.497, 5.544], [7.43, 5.534, 11.656], [8.185, 2.535, 10.571], [2.296, 1.375, 13.323], [8.081, 8.376, 7.038], [1.217, 0.791, 8.375], [8.646, 4.568, 12.025], [1.856, 8.238, 7.556], [8.012, 10.391, 12.874], [0.549, 10.431, 9.544], [8.982, 2.022, 6.758], [10.392, 9.069, 9.008], [6.074, 4.543, 11.934], [5.76, 7.672, 10.606], [9.094, 5.167, 16.838], [2.26, 1.358, 7.273], [3.602, 4.779, 7.542], [3.718, 9.927, 8.766], [8.552, 6.712, 16.782], [2.317, 4.683, 5.35], [7.667, 10.49, 11.258], [8.499, 3.657, 16.464], [7.567, 8.204, 8.598], [1.594, 2.268, 6.124], [10.159, 4.002, 5.512], [4.715, 6.122, 5.621], [6.066, 3.047, 6.427], [3.902, 5.988, 11.518], [9.902, 0.786, 10.203], [0.318, 7.854, 8.032], [0.245, 6.421, 8.805], [1.688, 10.06, 10.594], [8.157, 9.908, 6.497], [3.962, 3.3, 12.491], [4.162, 3.597, 8.484], [10.34, 2.644, 12.289], [4.566, 7.491, 11.705], [7.372, 3.883, 5.902], [3.384, 2.216, 8.085], [7.768, 0.681, 8.639], [3.17, 9.232, 7.39], [5.41, 7.195, 6.631], [4.147, 3.923, 10.027], [7.446, 5.914, 10.06], [3.653, 1.631, 12.532], [5.585, 6.609, 8.146], [2.811, 0.039, 6.496], [3.818, 0.925, 11.056], [9.612, 7.793, 6.911], [8.996, 4.578, 7.787], [4.389, 8.449, 6.699], [5.712, 3.369, 7.998], [4.838, 7.51, 13.316], [4.168, 0.162, 23.221], [4.332, 8.967, 19.689], [5.641, 0.163, 21.836], [3.261, 0.19, 19.572], [2.876, 8.92, 23.593], [8.161, 7.162, 21.642], [1.615, 3.824, 17.945], [9.512, 8.886, 19.76], [0.529, 8.937, 18.326], [8.164, 3.662, 21.643], [0.969, 9.174, 16.193], [4.168, 3.663, 23.224], [6.752, 5.416, 22.128], [4.372, 3.523, 17.445], [3.121, 3.697, 19.452], [5.636, 7.164, 21.834], [0.069, 1.912, 23.644], [0.069, 8.914, 23.647], [5.59, 10.368, 14.902], [4.235, 5.39, 19.25], [8.164, 3.741, 19.611], [6.978, 2.002, 19.945], [1.374, 3.988, 14.608], [2.915, 0.164, 21.636], [5.316, 8.912, 23.649], [1.779, 8.934, 20.005], [9.42, 3.662, 23.224], [9.519, 5.335, 19.566], [1.502, 5.417, 22.122], [8.654, 7.386, 15.343], [9.728, 7.314, 17.786], [7.717, 1.325, 13.547], [1.506, 1.915, 22.121], [0.384, 7.166, 21.831], [7.322, 3.43, 17.668], [6.756, 1.913, 22.129], [1.763, 1.963, 19.893], [9.861, 0.138, 18.008], [5.793, 8.959, 18.101], [8.351, 7.144, 19.612], [5.64, 3.664, 21.837], [7.041, 5.428, 20.043], [1.505, 8.915, 22.12], [0.389, 0.165, 21.83], [0.067, 5.414, 23.647], [5.314, 5.414, 23.65], [1.804, 5.399, 20.018], [5.726, 1.865, 17.922], [9.418, 7.164, 23.224], [8.166, 0.157, 21.644], [6.981, 8.767, 19.867], [7.274, 7.003, 17.79], [5.838, 1.639, 15.865], [8.452, 0.268, 19.489], [2.913, 3.665, 21.64], [9.423, 0.161, 23.223], [8.127, 5.416, 23.598], [8.129, 1.915, 23.599], [3.223, 7.187, 19.492], [2.873, 5.419, 23.593], [7.016, 0.218, 18.1], [4.321, 1.965, 19.504], [6.754, 8.914, 22.127], [2.909, 7.173, 21.638], [0.388, 3.666, 21.832], [2.877, 1.916, 23.592], [4.165, 7.165, 23.222], [5.317, 1.913, 23.65], [5.02, 5.552, 17.134], [6.214, 8.871, 16.089], [8.127, 8.913, 23.6], [0.54, 1.828, 18.068], [10.46, 8.389, 14.422], [6.739, 7.413, 14.377], [9.742, 2.689, 16.738], [0.581, 5.576, 18.388], [4.451, 0.109, 17.674], [4.482, 7.412, 17.741], [3.428, 5.626, 15.952], [1.72, 7.419, 13.888], [2.53, 3.743, 16.058], [2.503, 10.457, 16.209], [4.944, 1.156, 13.386], [3.772, 9.501, 15.029], [7.453, 6.723, 12.694], [3.329, 7.407, 14.758], [1.753, 7.199, 18.121], [9.516, 2.161, 19.467], [6.416, 2.9, 13.837], [6.158, 5.889, 15.576], [1.862, 0.104, 18.14], [0.687, 2.337, 14.005]]}, "structure_after_r2SCAN": {"cell_angstrom": [10.5, 10.5, 29.0], "elements": "O Si Si Si O O O Si O O O Si Si O Si O Si Si Si O Si O O Si O O O Si Si O O O O O Si O O Si O O Si O O O O Si O O Si O O O O Si O Si O O O Si Si O O Si O O O O O O O O Hf O O Hf O O O O Hf O O Hf Hf O Hf O O O Hf O Hf O O O O O Hf O Hf O O O Hf O O Hf O O Hf Hf O O Hf O O O O Hf Hf O O O O Hf O Hf O O Hf O O O Hf O O O Hf O Hf O O Hf Sm Sc O Sc O O O O Sc Sc O O O Sc O O Sm O O Sc", "tags": "11100011111001000110111001011001110001011000001100101011000001110010000121212211121221122211111221212111221211112122221122111122221211222222112111111111111111111111", "positions_angstrom": [[8.699, 3.784, 14.602], [4.365, 4.621, 11.461], [6.605, 7.105, 9.307], [1.159, 3.825, 6.139], [6.919, 7.622, 6.154], [6.469, 1.469, 6.376], [10.329, 4.183, 10.092], [9.478, 3.435, 11.253], [2.205, 2.27, 15.855], [9.514, 9.786, 12.721], [3.8, 8.906, 11.35], [8.874, 3.632, 6.464], [10.361, 4.846, 8.639], [6.856, 9.442, 13.301], [3.841, 4.795, 5.942], [1.033, 4.197, 7.725], [7.846, 0.888, 7.053], [8.339, 1.029, 10.088], [3.325, 10.111, 10.39], [4.77, 3.497, 5.544], [7.412, 5.591, 11.529], [8.259, 2.577, 10.539], [2.386, 1.367, 13.422], [8.081, 8.376, 7.038], [1.217, 0.791, 8.375], [8.487, 4.494, 12.011], [1.856, 8.238, 7.556], [8.036, 10.362, 12.653], [0.563, 10.422, 9.547], [8.982, 2.022, 6.758], [10.392, 9.069, 9.008], [5.976, 4.74, 11.878], [5.776, 7.612, 10.59], [9.676, 5.431, 16.474], [2.26, 1.358, 7.273], [3.602, 4.779, 7.542], [3.718, 9.927, 8.766], [9.024, 6.941, 16.425], [2.317, 4.683, 5.35], [7.531, 10.626, 11.129], [9.065, 3.929, 16.123], [7.567, 8.204, 8.598], [1.594, 2.268, 6.124], [10.159, 4.002, 5.512], [4.715, 6.122, 5.621], [6.066, 3.047, 6.427], [3.787, 6.125, 11.481], [9.924, 0.791, 10.212], [0.318, 7.854, 8.032], [0.245, 6.421, 8.805], [1.718, 10.027, 10.58], [8.157, 9.908, 6.497], [3.763, 3.471, 12.446], [4.162, 3.597, 8.484], [10.4, 2.787, 12.358], [4.591, 7.554, 11.714], [7.372, 3.883, 5.902], [3.384, 2.216, 8.085], [7.768, 0.681, 8.639], [3.17, 9.232, 7.39], [5.41, 7.195, 6.631], [4.146, 4.002, 10.007], [7.475, 5.872, 9.932], [3.69, 1.782, 12.53], [5.585, 6.609, 8.146], [2.811, 0.039, 6.496], [3.761, 1.048, 11.052], [9.612, 7.793, 6.911], [8.996, 4.578, 7.787], [4.389, 8.449, 6.699], [5.712, 3.369, 7.998], [5.055, 7.494, 13.271], [4.659, 0.546, 22.825], [4.782, 9.31, 19.378], [6.131, 0.547, 21.44], [3.716, 0.536, 19.137], [3.366, 9.303, 23.197], [8.651, 7.545, 21.246], [2.14, 4.216, 17.606], [9.999, 9.26, 19.299], [1.012, 9.318, 17.837], [8.654, 4.046, 21.247], [1.165, 9.555, 15.666], [4.659, 4.046, 22.828], [7.243, 5.799, 21.732], [4.919, 3.904, 17.25], [3.662, 4.078, 19.095], [6.126, 7.547, 21.438], [0.56, 2.296, 23.248], [0.559, 9.297, 23.25], [6.028, 10.699, 14.728], [4.737, 5.784, 18.996], [8.715, 4.148, 19.234], [7.496, 2.402, 19.561], [1.688, 4.463, 14.448], [3.405, 0.547, 21.239], [5.807, 9.295, 23.253], [2.232, 9.338, 19.565], [9.911, 4.046, 22.828], [10.032, 5.742, 19.198], [1.992, 5.8, 21.726], [8.989, 7.56, 14.968], [10.183, 7.656, 17.361], [7.784, 1.174, 13.596], [1.996, 2.298, 21.725], [0.875, 7.549, 21.435], [7.896, 3.756, 17.294], [7.246, 2.296, 21.733], [2.265, 2.267, 19.485], [10.427, 0.556, 17.65], [6.269, 9.349, 17.837], [8.846, 7.518, 19.217], [6.131, 4.047, 21.441], [7.528, 5.783, 19.653], [1.995, 9.299, 21.723], [0.88, 0.548, 21.434], [0.557, 5.798, 23.25], [5.804, 5.798, 23.254], [2.284, 5.832, 19.62], [6.249, 2.222, 17.702], [9.909, 7.547, 22.828], [8.657, 0.54, 21.247], [7.46, 9.084, 19.514], [7.744, 7.149, 17.434], [6.264, 2.05, 15.642], [9.021, 0.69, 19.104], [3.403, 4.049, 21.244], [9.914, 0.544, 22.827], [8.617, 5.799, 23.201], [8.62, 2.299, 23.202], [3.683, 7.573, 19.095], [3.363, 5.802, 23.197], [7.613, 0.574, 17.751], [4.796, 2.338, 19.24], [7.244, 9.297, 21.731], [3.399, 7.556, 21.242], [0.878, 4.049, 21.435], [3.367, 2.299, 23.196], [4.656, 7.548, 22.826], [5.807, 2.296, 23.254], [5.636, 5.869, 16.941], [6.696, 9.184, 15.86], [8.617, 9.296, 23.204], [1.149, 2.177, 17.701], [10.773, 8.48, 13.903], [7.016, 7.541, 14.141], [10.324, 2.946, 16.29], [1.094, 5.954, 17.983], [5.104, 0.507, 17.517], [5.013, 7.752, 17.421], [3.997, 5.936, 15.773], [2.228, 7.641, 13.712], [3.054, 4.148, 15.726], [2.611, 10.877, 15.344], [5.078, 1.483, 13.308], [4.182, 9.812, 14.926], [7.668, 6.835, 12.456], [3.694, 7.754, 14.798], [2.259, 7.589, 17.628], [10.052, 2.593, 19.047], [6.853, 3.178, 13.662], [6.696, 5.874, 15.286], [2.44, 0.407, 17.54], [0.777, 2.854, 14.139]]}, "notes_on_the_results": {"known_limit": "Where our DFT code holds a lanthanide's 4f shell in the core, it uses pslibrary's PAW files with an added f projector. That projector was set by agreement with VASP, so a repeat in VASP isn't wholly independent. "}, "run_times": ["melt and quench of 2 cells with the learned potential PET-MAD, 64 runs (164 atoms): 2,531 to 5,647 s each on 4 vCPUs (AMD EPYC, Intel Xeon).", "r²SCAN relaxation in our DFT code, 128 runs (164 atoms): 131 to 772 s each on 16 vCPUs (AMD EPYC, Intel Xeon).", "HSE06 single point in our DFT code, 4 runs (164 atoms): 539 to 1,003 s each on 16 vCPUs (AMD EPYC, Intel Xeon)."]}